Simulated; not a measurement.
{"formula": "Lu3AuO6", "space_group": "P-1", "property": "relaxed structure and formation energy", "method": {"name": "r²SCAN", "program": "dft", "known_error": "On oxides and halides in our tests, it missed measured formation enthalpies by 0.07 eV per atom and volumes by 1% on average. Its competing phases and elements may have used any of our builds. Put on one zero, their energies agreed within 0.13 meV per atom in nine of ten, but about one magnetic run in fifty ended in another state."}, "notes": ["A learned potential took the relaxation's first steps, and DFT finished it. No distortion of lower symmetry was looked for, except any that an order of spins or orbitals brings, so the crystal may be unstable against one.", "The values with spin–orbit coupling rest on a further run, with no atom moved. All the others leave it out.", "The hull is built from a list of measured and predicted phases of these elements, in the same method. Most of those were relaxed by a learned potential and then loosely by DFT, which in a few left the potential's cell as it was.", "In our tests the cohesive energies of 22 transition metals missed by 0.4 eV per atom on average, and a compound carries its elements' errors in proportion.", "A label such as Lu1 counts that element's sites, in the structure's order.", "The formation energy is relative to hcp Lu (ferromagnetic in r²SCAN, unlike the real metal; the moments lower that metal by about 25 meV per Lu atom), fcc Au and O₂ molecules.", "Our list of phases has no other structure of this formula, so none was compared.", "In our tests on compounds of Rh, Ir, Pd, Pt or Au with oxygen or a halogen, the gap in r²SCAN was typically 30 to 50% narrower than HSE06's, which may itself be too wide."], "values": {"formation_energy_eV_per_atom": -2.971, "energy_above_hull_meV_per_atom": 0, "cohesive_energy_eV_per_atom": 6.32, "band_gap_eV": 2.17, "gap_is_direct": false, "least_direct_gap_eV": 2.32, "density_g_per_cm3": 10.56, "volume_Å3_per_atom": 12.86, "magnetic_order": "none", "formation_energy_with_spin_orbit_eV_per_atom": -2.977, "band_gap_with_spin_orbit_eV": 2.13, "least_direct_gap_with_spin_orbit_eV": 2.3, "dimensions_of_bonding": 3, "is_polar": false, "nearest_neighbours_Å": {"Au–O": 2.0, "Lu–O": 2.17}, "neighbours": {"Lu1": "6 O (2 at 2.20, 2 at 2.24 and 2 at 2.25 Å) [LuO₆ octahedron, angles 77 to 103°]", "Lu2": "7 O at 2.17 to 2.46 Å", "Au": "4 O (2 at 2.00 and 2 at 2.01 Å) [AuO₄ square, angles 85 to 95°]", "O1": "1 Au at 2.00 Å and 3 Lu (1 at 2.20, 1 at 2.27 and 1 at 2.29 Å)", "O2": "1 Au at 2.01 Å and 3 Lu (1 at 2.25, 1 at 2.28 and 1 at 2.46 Å)", "O3": "4 Lu at 2.17 to 2.31 Å"}, "shortest_distances_of_other_pairs_Å": {"Lu–Au": 3.17, "Lu–Lu": 3.47, "Au–Au": 3.47}, "lowest_mixture_of_other_formulas": [{"formula": "Lu2O3", "space_group": "Ia-3", "share_of_atoms": 0.5, "formation_energy_eV_per_atom": -3.86, "structure_is_from": "the Materials Project"}, {"formula": "LuAuO3", "space_group": "Pbcm", "share_of_atoms": 0.5, "formation_energy_eV_per_atom": -2.017, "structure_is_by_analogy": true}], "energy_above_that_mixture_meV_per_atom": -32}, "structure": {"cell": {"a": 3.471, "b": 5.456, "c": 6.958, "alpha": 89.3, "beta": 77.42, "gamma": 88.74}, "sites": [["Lu", "1a", 0, 0, 0], ["Lu", "2i", 0.3883, 0.5314, 0.2626], ["Au", "1b", 0, 0, 0.5], ["O", "2i", 0.1275, 0.1988, 0.7162], ["O", "2i", 0.1681, 0.6779, 0.6032], ["O", "2i", 0.4748, 0.2564, 0.0334]], "relaxed_in": "r²SCAN", "before_relaxation": {"source": "a guess, made by putting other elements into another crystal's structure, and relaxing or resizing it with learned potentials", "space_group": "P-1", "cell": {"a": 3.472, "b": 5.443, "c": 6.943, "alpha": 89.38, "beta": 77.4, "gamma": 88.63}, "sites": [["Lu", "1a", 0, 0, 0], ["Lu", "2i", 0.3868, 0.5306, 0.2629], ["Au", "1b", 0, 0, 0.5], ["O", "2i", 0.128, 0.1992, 0.7164], ["O", "2i", 0.1706, 0.6787, 0.6045], ["O", "2i", 0.4745, 0.2559, 0.0334]]}}, "notes_on_the_results": {"notes": ["Through its 6 O, Lu1 shares edges with 6 Lu, and corners with 4 Lu (Lu–O–Lu 119 to 122°) and 2 Au. Through its 7 O, Lu2 shares edges with 7 Lu and 1 Au, and corners with 2 Lu and 3 Au. Through its 4 O, Au shares edges with 2 Lu, and corners with 8 Lu.", "The relaxed crystal is itself among the listed phases, one built by analogy with a form of Gd₃AuO₆.", "No moments survive from a start with parallel spins.", "The band gap is indirect, from Γ to the zone-boundary point k = (0, 0.5, 0). The least direct gap lies at a point near k = (0.04, 0.47, −0.36). Here k is in the reciprocal axes of the conventional cell."]}, "run_times": {"relaxation_and_ground_state": ["The learned potential PET-MAD, first guess at the structure, which DFT may not use (10 atoms): 12 s on 4 vCPUs (AMD EPYC).", "r²SCAN single point, 2 runs (10 atoms): 11 s (54 k-points) and 20 s (84 k-points, spin-polarised) on 4 vCPUs (Intel Xeon).", "r²SCAN single point (10 atoms, 330 k-points): 15 s on 16 vCPUs (Intel Xeon).", "r²SCAN relaxation (10 atoms, 84 k-points, 5 steps): 17 s on 16 vCPUs (Intel Xeon).", "r²SCAN single point with band energies (10 atoms, 84 k-points, bands at 235 k-points): 10 s on 16 vCPUs (Intel Xeon).", "r²SCAN single point with band energies, 2 runs (10 atoms, 84 k-points): 12 s (bands at 15 k-points) and 16 s (bands at 37 k-points) on 4 vCPUs (Intel Xeon).", "r²SCAN+SOC single point with band energies (10 atoms, 54 k-points, bands at 15 k-points): 13 s on 16 vCPUs (Intel Xeon).", "Together these used 19 vCPU-minutes."]}}